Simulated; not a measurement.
{"formula": "Ag2PdBr8", "space_group": "C2/m", "property": "spin–orbit splittings at the band edges", "method": {"name": "r²SCAN with spin–orbit coupling", "program": "dft", "known_error": "In our tests on 11 semiconductors with no atom heavier than tellurium, r²SCAN's split-off energies were typically 5% under the measured ones (in Carrier and Wei, arXiv:cond-mat/0403409), while its gaps are usually too narrow, and its spin splittings have had only one test against measurement (Sakano et al., arXiv:1205.3005)."}, "notes": ["The bands, and so the gap, were made self-consistent with spin–orbit coupling, with no atom moved.", "The crystal has an inversion, which with time reversal keeps every level twofold, so no band's spins are split.", "Coordinates of k are in the reciprocal axes of the conventional cell."], "caution": "The crystal's structure or ground state is in some doubt; see the notes after the results.", "structure": {"cell": {"a": 10.761, "b": 10.017, "c": 6.828, "beta": 113.5}, "sites": [["Ag", "4i", 0.1464, 0, 0.5675], ["Pd", "2a", 0, 0, 0], ["Br", "4i", 0.2404, 0, 0.2729], ["Br", "4i", 0.4086, 0, 0.8245], ["Br", "8j", 0.0653, 0.1764, 0.8028]], "relaxed_in": "r²SCAN+rVV10", "starting_structure": "a calculated one from the Alexandria database"}, "values": {"r²SCAN_gap_without_the_coupling_eV": 0.54, "r²SCAN_gap_with_the_coupling_eV": 0.51, "valence_top_at": "near k = (0.04, 0, 0.25)", "conduction_bottom_at": "near k = (0.83, 0, −0.17)", "valence_spin_splitting_meV": 0, "valence_spin_splitting_coefficient_α_eV_Å": 0, "conduction_spin_splitting_meV": 0, "conduction_spin_splitting_coefficient_α_eV_Å": 0}, "ground_state": {"method": "r²SCAN+rVV10", "program": "dft", "energy_above_hull_meV_per_atom": 82, "magnetic_order": "none"}, "notes_on_the_results": {"notes": ["Without the coupling, neither edge is a threefold level that lies clear of the other bands, so no split-off energy is given.", "The remaining notes are on the crystal's structure and ground state.", "The crystal's relaxation moved far from the starting structure.", "In our tests on compounds of Rh, Ir, Pd, Pt or Au with oxygen or a halogen, so narrow a gap in r²SCAN+rVV10 was typically 45 to 65% narrower than HSE06's, which may itself be too wide."]}, "run_times": {"this_property": ["r²SCAN single point, 2 runs (11 atoms): 15 s (120 k-points) and 18 s (36 k-points) on 4 vCPUs.", "r²SCAN single point with band energies (11 atoms, 75 k-points, bands at 116 k-points): 18 s on 16 vCPUs (Intel Xeon).", "r²SCAN single point with band energies, 2 runs (11 atoms, 75 k-points): 33 s (bands at 15 k-points) and 37 s (bands at 33 k-points) on 4 vCPUs (Intel Xeon).", "r²SCAN+SOC single point with band energies (11 atoms, 48 k-points, with a search for the band edges over many further k-points): 7 s on 16 vCPUs (AMD EPYC).", "Together these used 14 vCPU-minutes."]}}